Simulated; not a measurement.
{"material": "amorphous Ga₁₇Se₈₃", "family": "infrared chalcogenide glasses", "design": {"base": "Se", "second": "Ga", "second_percent": 17, "third": null, "third_percent": 0, "fourth": null, "fourth_percent": 0}, "nominal_atomic_percent": {"Ga": 17.0, "Se": 83.0}, "method": "One cell of this glass. A learned potential (a NEP) made a melt of about 100 atoms at 1400 K. The DFT code then cooled it on r²SCAN+rVV10's own forces, from 1200 to 300 K at 14 K/ps under 0.3 GPa, at Γ, with large-core PAW datasets, a cutoff of 300 eV, a smearing of 0.15 eV, steps of 10 fs and a loose convergence of the electrons. It then relaxed the atoms and the volume at 0 K, with its usual datasets. One cell's values scatter about the glass's. The load was chosen to bring six trial glasses near their measured densities when a learned potential cooled them. So fast a quench leaves more disorder than a real glass has, and the composition may really crystallise or unmix. The DFT code calculated the cells in r²SCAN+rVV10 at Γ, without spin. A cell counts as relaxed if no force is over 0.15 eV/Å. A learned potential proposes how the ions follow a strain or a field, and directions in which it slides are pinned. That can leave one cell's modulus a fifth too high. The moduli are Voigt's averages, an upper bound. Neighbours are counted within 0.4 Å of the sum of their covalent radii but not across four-membered rings, and their means are over the atoms. The mean bond length averages each kind of bond's median. The formation energy is from the elements' crystals, in the same build and at the same cutoff but on their own k-meshes, with no correction. The electrons' responses are plain r²SCAN's. ε∞ and the Born charges are by perturbation theory, on a shifted 2×2×2 mesh. The spectrum is the DFT code's, of independent electrons on a 2×2×2 mesh, with the empty bands raised by HSE06's shift. Tauc's line is fitted where α is 100,000 to 400,000 per cm. The index is at 1550 nm, from that spectrum alone. The index leaves out the defects' absorption, below the Tauc gap or under 0.25 eV in r²SCAN. From that cut up to the foot of the range of Tauc's fit, or to 0.2 eV above the cut if that is higher, ε₂ is capped by a curve of Tauc's form, (1 − cut/E)², which is scaled to meet the spectrum there, so that ε₂ falls to zero with no step. That shape is a choice. The cut, and the share of ε₂ that the cap keeps, are the whole glass's. A nearly gapless cell's index can be a fifth from the others'. The gap between a cell's HSE06 levels is left out where its gap at Γ in r²SCAN+rVV10 is under 0.25 eV, as such a cell may have a lower state with spin.", "check_against_measurements": "None of these values has been checked against measurements.", "atoms_in_the_cell": {"Ga": 18, "Se": 86}, "density_g_per_cm3": 4.476, "youngs_modulus_gpa": null, "mean_coordination": 2.5, "mean_bond_length_angstrom": 2.401, "formation_energy_ev_per_atom": -0.178, "refractive_index": 2.73, "tauc_gap_ev": 1.275, "bulk_modulus_gpa": null, "shear_modulus_gpa": null, "hse06_gap_between_levels_at_gamma_ev": null, "failures": ["It gave no response to a field. Its gap in r²SCAN is under 0.25 eV, at Γ or on a 2×2×2 mesh, which is too narrow for a response to a field."], "structure_relaxed_by_dft": {"cubic_cell_side_angstrom": 14.399, "positions_angstrom": {"Ga": [[5.805, 6.811, 11.31], [7.447, 1.874, 5.693], [3.403, 10.589, 6.372], [9.791, 5.21, 12.215], [3.807, 3.176, 7.173], [9.805, 0.289, 6.84], [14.226, 11.473, 6.021], [0.786, 0.776, 7.987], [11.163, 6.966, 0.678], [0.276, 5.558, 9.97], [11.951, 11.957, 8.89], [0.487, 7.346, 0.209], [4.09, 13.377, 13.914], [6.57, 14.239, 2.456], [12.638, 7.167, 11.815], [13.691, 8.911, 8.452], [7.024, 13.835, 11.81], [5.377, 10.49, 11.417]], "Se": [[8.684, 5.212, 2.982], [3.827, 0.716, 12.253], [7.322, 5.251, 12.617], [7.026, 8.848, 11.198], [9.804, 2.131, 5.314], [11.579, 14.383, 8.522], [13.046, 13.894, 3.54], [6.037, 1.506, 12.483], [0.359, 7.788, 6.621], [1.36, 9.618, 5.429], [13.275, 14.272, 6.723], [2.076, 1.785, 6.052], [2.193, 2.214, 0.217], [2.41, 13.74, 8.982], [10.09, 3.225, 10.831], [12.975, 0.114, 12.576], [13.153, 3.447, 7.009], [6.757, 5.566, 1.752], [7.833, 1.107, 8.115], [6.068, 12.01, 13.227], [13.185, 12.176, 12.218], [12.139, 10.596, 5.257], [7.78, 12.183, 1.93], [13.202, 5.568, 8.06], [13.457, 4.835, 12.014], [3.497, 8.492, 9.248], [0.221, 7.225, 2.639], [5.901, 3.467, 10.201], [0.127, 8.004, 10.544], [4.343, 14.17, 1.735], [7.898, 1.652, 1.466], [2.573, 5.025, 9.802], [9.715, 12.922, 0.821], [10.666, 4.768, 14.387], [14.225, 2.199, 9.641], [6.04, 0.19, 4.808], [4.125, 8.276, 2.87], [13.017, 10.543, 2.077], [8.519, 6.917, 4.675], [2.419, 8.724, 14.209], [2.691, 5.257, 7.444], [12.307, 4.232, 3.283], [10.803, 9.835, 2.647], [3.82, 5.762, 0.217], [7.836, 11.919, 7.404], [10.401, 7.209, 11.129], [0.676, 13.304, 4.641], [9.366, 1.872, 12.615], [0.928, 2.149, 2.193], [10.184, 6.068, 6.007], [9.416, 14.084, 11.753], [3.13, 10.259, 10.775], [3.992, 6.923, 4.838], [0.31, 3.269, 5.285], [3.131, 4.951, 3.957], [4.418, 1.891, 9.1], [4.05, 11.504, 4.173], [11.311, 8.58, 8.447], [14.266, 11.29, 8.476], [9.084, 12.749, 5.634], [6.204, 13.71, 7.757], [8.264, 6.147, 9.066], [7.33, 6.945, 14.287], [4.192, 3.43, 0.548], [3.269, 12.968, 6.902], [11.311, 11.295, 11.084], [9.584, 8.752, 0.928], [12.823, 8.341, 13.881], [5.886, 3.813, 5.839], [10.025, 0.737, 1.443], [3.673, 6.234, 12.269], [0.838, 5.197, 13.566], [12.373, 6.69, 2.956], [9.19, 4.58, 7.575], [13.226, 3.089, 1.508], [6.273, 10.974, 4.156], [6.299, 8.925, 2.723], [1.972, 10.739, 0.957], [4.949, 3.474, 3.618], [10.786, 10.51, 7.211], [5.913, 5.674, 9.013], [2.006, 12.24, 13.541], [5.828, 12.747, 10.014], [4.966, 9.287, 7.561], [0.482, 1.072, 11.625], [13.203, 12.822, 1.484]]}}, "notes_on_the_results": {"why_null": "Values of hse06_gap_between_levels_at_gamma_ev that aren't known to be sound are left out. Values of youngs_modulus_gpa, bulk_modulus_gpa and shear_modulus_gpa that aren't known to be sound are left out."}, "run_times": ["melt and quench on a learned NEP in LAMMPS, and an anneal on PET-MAD-S 1.6, of which only 4 hot melts are used here, 6 runs (97 to 104 atoms): 668 to 908 s each on 4 vCPUs (AMD EPYC, Intel Xeon).", "r²SCAN+rVV10 dynamics in the DFT code, for one of a quench's four stages, 16 runs (97 to 104 atoms): 187 to 260 s each on one H100.", "r²SCAN+rVV10 relaxation, 4 runs (97 to 104 atoms): 235 to 684 s each on 8 vCPUs (Intel Xeon).", "r²SCAN optical spectrum and HSE06 levels in the DFT code, 4 runs (97 to 104 atoms): 341 to 524 s each on 16 vCPUs (Intel Xeon).", "r²SCAN+rVV10 elastic constants in the DFT code, with the ions' moves proposed by the learned potential PET-MAD-S 1.6, 4 runs (97 to 104 atoms): 179 to 290 s each on 16 vCPUs (AMD EPYC).", "r²SCAN response to a field in the DFT code, 3 runs (97 to 103 atoms): 21 to 23 s each on one H100.", "r²SCAN+rVV10 force constants in the DFT code, along moves proposed by the learned potential PET-MAD-S 1.6, 3 runs (97 to 103 atoms): 133 to 192 s each on 16 vCPUs (AMD EPYC)."]}